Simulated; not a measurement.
{"formula": "Cs2In3", "space_group": "I4/mmm", "property": "orbital make-up of the electronic states", "method": {"name": "r²SCAN, with Löwdin's projections of the states", "program": "our DFT code", "known_error": "In our tests on 61 crystals, our DFT code and VASP agreed within 0.05 eV on a centre and 1 point on a share nine times in ten, but another choice of orbitals often changes a share by 10 to 60% of itself, and typically moves a centre by 0.1 eV, or by 0.3 for an early metal's d and 0.7 for a metal's p."}, "notes": ["Our DFT code projects the states on free atoms' orbitals, made orthogonal by Löwdin's method, and our own script averages over energy, so counts and shares are approximate.", "A shell's centre is the mean energy of the middle 80% of its filled states, over all its element's atoms, and its marks are the means around their 10% and 90% points. Its count includes its share of the bonds, so a formally empty shell has one too.", "Energies are from the Fermi level, and states are counted down to −17 eV. A shell may have gaps between its marks, so its centre is a mean and needn't be a level. Weight in a distant band can pull a mark far out, and the centre too.", "Densities of states are of both spins, and are converged to about 5%, except beside narrow peaks and in dips. Those at the Fermi level are averaged over about 0.1 eV, so beside a steep edge they take in its tail.", "The empty d shell of Cs isn't projected on, though those of Ca, Sr and Ba are. So the other atoms' figures take in part of that weight, and can read up to about a fifth higher than they would beside one of those three.", "The rest of the states lies in shells that aren't named, such as most elements' outer s, or in no orbital, as between the atoms. Most metals' empty p shells aren't projected on, so their neighbours' counts and shares take in part of that weight.", "These states are calculated without spin–orbit coupling, which would split Cs 5p and In 5p."], "caution": "The crystal's structure or ground state is in some doubt; see the notes after the results.", "values": {"filled_shells": {"Cs 5p": {"electrons_per_atom": 5.9, "centre_eV": -10.62, "lower_mark_eV": -11.0, "upper_mark_eV": -10.3}, "In 5s": {"electrons_per_atom": 1.2, "centre_eV": -5.19, "lower_mark_eV": -8.3, "upper_mark_eV": -2.5}, "In 5p": {"electrons_per_atom": 2.2, "centre_eV": -2.2, "lower_mark_eV": -7.0, "upper_mark_eV": -0.6}}, "states_at_the_fermi_level_per_eV_per_atom": 0.031, "mean_states_per_eV_per_atom_in_ranges_from_the_fermi_level": {"−1.5 to 0 eV": 0.54, "−0.3 to 0 eV": 0.12, "0 to 0.3 eV": 0.025, "0 to 1.5 eV": 0.44}, "shares_at_the_fermi_level_percent": {"In 5p": 70, "In 5s": 19, "the rest": 11}, "states_at_the_fermi_level_per_eV_per_atom_of_its_element": {"In 5s": 0.01, "In 5p": 0.037}}, "structure": {"cell": {"a": 6.97, "c": 16.777}, "sites": [["Cs", "4d", 0, 0.5, 0.25], ["Cs", "4e", 0, 0, 0.3881], ["In", "4e", 0, 0, 0.1392], ["In", "8i", 0.2949, 0, 0]], "relaxed_in": "r²SCAN", "starting_structure": "a calculated one from the Materials Project"}, "ground_state": {"method": "r²SCAN", "program": "our DFT code", "energy_above_hull_meV_per_atom": 0, "magnetic_order": "none"}, "notes_on_the_results": {"notes": ["Within 1.5 eV of the Fermi level the density of states, per eV and atom and averaged over about 0.1 eV, is highest (0.87) at +1.45 eV. Within 1.5 eV of the Fermi level it is lowest (0.017) at +0.10 eV.", "The remaining notes are on the crystal's structure and ground state.", "The crystal's relaxation began in space group I-4m2 with 10 atoms in the primitive cell, and ended within 0.03 Å of the higher symmetry of space group I4/mmm.", "The ground state's bands, in r²SCAN, touch or overlap only slightly, and that functional can close a real gap."]}, "run_times": {"this_property": ["Our DFT code, r²SCAN single point with density of states (10 atoms, 5×5×5 k-mesh, 10×10×10 k-mesh for the density of states): 27 s on 16 vCPUs (AMD EPYC)."]}}